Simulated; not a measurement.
{"formula": "BiF5", "space_group": "I4/m", "property": "point defect", "of": {"defect": "F vacancy", "site": ["F", "8h", 0.1019, 0.2955, 0]}, "method": {"name": "DD-RSH-CAM supercell at one k-point, with the atoms held where r²SCAN+rVV10 left them after a search in PBEsol, and corrected for its size", "program": "VASP 6.6.1, with our DFT code for the band gap and the permittivities, and pydefect 0.10.1 for the correction", "known_error": "Seven anion vacancies' levels were 0.2 eV from measured ones on average."}, "notes": ["VASP then ran DD-RSH-CAM on two of the defect's structures and on the perfect cell, with the atoms held. Those are the states that were stable in r²SCAN or might become so, and the hybrid hasn't tested any other charge. The valence-band top is the perfect cell's highest level, moved by r²SCAN's step from its k-point to the true top, and the gap of 7.0 eV is DD-RSH-CAM's by our DFT code. These values leave out spin–orbit coupling, which widens the ground state's gap by 0.04 eV. DD-RSH-CAM's share of exact exchange falls from 100% at short range to 38% at long range, which is the inverse of the crystal's electronic permittivity, and is half way between at 0.3 Å.", "Only the nearest neighbours are listed, so longer bonds may be left out.", "In our tests on seven alkali halides, DD-RSH-CAM's gap was within 0.45 eV of the measured one in five, and 0.8 and 1.3 eV too wide in the two fluorides. So this gap may be too wide, and levels may lie nearer one edge or both than is given.", "The remaining notes are on the crystal's structure and ground state.", "The gap of a halide in r²SCAN+rVV10 is typically 25 to 35% too narrow, by our tests."], "caution": "Some of these results are doubtful; see the notes after them.", "structure": {"cell": {"a": 6.29, "c": 4.26}, "sites": [["Bi", "2a", 0, 0, 0], ["F", "2b", 0, 0, 0.5], ["F", "8h", 0.1019, 0.2955, 0]], "relaxed_in": "r²SCAN+rVV10", "starting_structure": "a measured one from the Crystallography Open Database"}, "values": {"host_band_gap_eV": 6.99, "stable_charges": null, "transition_levels": [{"charges": "+1/-1", "above_valence_band_eV": null, "below_conduction_band_eV": null}]}, "ground_state": {"method": "r²SCAN+rVV10", "program": "our DFT code", "energy_above_hull_meV_per_atom": 0, "magnetic_order": "none"}, "notes_on_the_results": {"notes": ["Charges from +1 to −1 were calculated, in a supercell of 60 atoms whose images lie 9.9 Å apart. There, at one mean-value k-point, away from Γ, VASP relaxed six defect structures with PBEsol, and then, with r²SCAN+rVV10, the best at each charge that the defect held. A relaxation stops, often at its first step in the second functional, once it is predicted to gain under 4 meV more in the first or 8 meV in the second, and that gain is counted. One that runs out of steps may have up to 50 meV left. The size correction (after Kumagai and Oba) uses a static permittivity of 4.3 to 12.9 by axis. Of two sites it is on the one that is lowest at a charge of +1, by 1.33 eV in PBEsol. Its other charges were started only there, and on another site its levels may differ.", "As the Fermi level rises through the gap, the defect's charge seems to go from +1 to −1. (+1/−1) isn't settled: at a charge of 0, the search for a trapped electron found only one that has at most a quarter of its orbital on any one atom, and whose depth this method can't give. Such a carrier can still be a small polaron that one atom shares with its neighbours. By r²SCAN or r²SCAN+rVV10, with the self-interaction taken out, most that we examined had over two thirds of their orbital on seven atoms. Whatever that state's energy, the charges +1 and −1 cross 4.27 eV above the valence-band top and 2.72 eV below the conduction-band bottom, so the donor level is at least that deep. The charge of −1 may not be stable at all, since the state at a charge of 0 may lie lower.", "Counting from the valence-band top, the study from r²SCAN+rVV10's energies, in HSE06's gap of 4.1 eV, has (+1/−1) unsettled at 2.67 eV. Not all of that study's levels are settled.", "At a charge of +1, its nearest Bi (at first 1.97 Å away) moves about 0.9 Å outwards. At a charge of −1, one F atom nearby moves 1.1 Å away from the site, and then has 2 Bi at 2.11 to 2.45 Å and 2 F at 2.43 to 2.55 Å, while 2 other F atoms move 0.6 Å.", "At a charge of −1, DD-RSH-CAM leaves a force of 2.3 eV/Å, net of any in the perfect cell, on an atom, so that state might gain up to some tenths of an eV by relaxing.", "The remaining notes are on the crystal's structure and ground state.", "Its volume ends 8% smaller than in the measured structure from which it began. The calculation leaves out thermal and zero-point expansion.", "Learned potentials relaxed some other structures of this formula and put them higher, and DFT didn't calculate them, so one may still be lower."]}, "run_times": {"this_property": ["Our DFT code, r²SCAN DFPT permittivity and Born charges with their ground state (6 atoms, 108 k-points, further k-points of its own for the field's response): 13 s on 4 vCPUs (AMD EPYC).", "Our DFT code, RPA@r²SCAN dielectric matrix at one q-point with its ground state (6 atoms, 2×2×2 k-mesh, 756 empty bands, 150 eV screening cutoff): 6 s on 4 vCPUs (AMD EPYC).", "Our DFT code, DD-RSH-CAM single point (6 atoms, 6×6×6 k-mesh): 29 s on 16 vCPUs (AMD EPYC).", "Our DFT code, DD-RSH-CAM's screened stand-in single point with band energies (6 atoms, 6×6×6 k-mesh, bands at 1 k-point): 33 s on 16 vCPUs (AMD EPYC).", "Our DFT code, r²SCAN single point, 2 runs (6 atoms): 6 s (108 k-points) and 7 s (500 k-points) on 4 vCPUs (AMD EPYC).", "Our DFT code, r²SCAN single point with band energies, 3 runs (6 atoms): from 6 s (108 k-points, bands at 16 k-points) to 7 s (7×7×7 k-mesh, bands at 4 k-points) on 4 vCPUs (AMD EPYC), summing to 20 s.", "Our DFT code, HSE06 single point with band energies (6 atoms, 6×6×6 k-mesh, bands at 1 k-point): 26 s on 16 vCPUs (AMD EPYC).", "Our DFT code, r²SCAN DFPT Γ-point phonons, permittivity and Born charges with their ground state (6 atoms, 108 k-points, further k-points of its own for the field's response): 26 s on 4 vCPUs (AMD EPYC).", "pydefect, finite-size charge corrections, 11 runs: 2 to 4 s each on 4 vCPUs, summing to 34 s.", "Its runs, timed or not, include those on the perfect crystal, and the semilocal search for the defect's structures."]}}